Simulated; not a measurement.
{"material": "Os on GaP(110)", "family": "semiconductors under one contact", "design": {"semiconductor": "GaP", "face": "(110)", "contact": "Os"}, "name": "Os on GaP(110)", "semiconductor": "GaP", "semiconductor_face": "(110)", "contact": "Os", "contact_structure": "hcp", "contact_space_group": "P6_3/mmc", "spin": "none, so any magnetic order is left out", "terminating_element": null, "segregated_element": null, "method": "Periodic cells of alternating semiconductor and contact, each with two interfaces and its own orientation of the contact, which takes the strain. The learned potential PET-MAD chose each cell's endings and arrangement. Our DFT code then relaxed all but the semiconductor's middle in r²SCAN (PAW, 480 eV). A barrier joins r²SCAN's Fermi level to the bulk's HSE06 band edges through the electrostatic potential in that middle, with spin–orbit coupling in the valence edge. It and the interface energy are means of the cell's two interfaces. The interface energy is against the bulk semiconductor and the strained contact, whose strain energy is the learned potential's, at the chemical potentials given, which are in the middle of any range that is left free, and against the pure element for any added atoms. That with no reservoir has each cell at the potentials that favour it least, of those that the two crystals allow. A relaxation has settled once its forces are under 0.12 eV/Å and the next step promises under 0.03 eV, or once they are under 0.35 eV/Å and two steps have gained under 0.03 eV.", "check_against_measurements": {"summary": "The calculated electron barriers were compared with 84 published values, for cleanly laid metals and a few silicides on 16 semiconductors, and their difference between two semiconductors under one contact was 0.42 eV off (root mean square), or 0.38 eV without two partly finished cases. Diamond, SiC, GaN and ZnO were then set aside, as their barriers had been 0.6 to 1.2 eV off in separate checks of changing the contact, and on the other eleven it was 0.30 eV off, against 0.58 eV for predicting none, with barriers that were 0.16 eV too low on average, and nearly 0.4 eV on ZnS, ZnTe and CdTe. The difference between two contacts on one III–V crystal was worse than predicting none, and so was that between two nitrides or other such compounds on Si or Ge. On Ge, counting a later comparison, six of the seven contacts that were calculated under 0.35 eV measure 0.49 to 0.60. The ordered alloys, InAs, GaSb, AlSb, AlP, BP, BAs, BeTe, CdSe, the polar faces of CdS, compound contacts on any of these but Si and Ge, hole barriers, interface energies and the effect of changing the face are unchecked.", "properties": {"electron barrier": {"bar": "missed, with an error in a change of 0.42 eV, against a bar of 0.40 and 1.50 for predicting no change, once two partly finished cases are counted", "least_change_taken_as_resolved": "0.45 eV"}}, "failed": {"a barrier's change between two contacts on one III–V crystal": "an error in a change of 0.22 eV, against a bar of 0.40 and 0.17 for predicting no change", "a barrier's change between two nitrides or other such compounds on Si or Ge": "an error in a change of 0.36 eV, against a bar of 0.40 and 0.26 for predicting no change"}}, "notes": ["every interface is clean and at 0 K; the search lets the outer 3 to 4 Å of each crystal mix, which for a reactive metal can take up most or all of the contact, as that may be only 11 Å thick", "the search is short and can miss the lowest arrangement, and the barriers have no image lowering or band bending", "the k-mesh is shifted to leave out the zone's centre, so states at a band's very edge aren't sampled; a negative barrier means that the Fermi level lies in the band, and its size is rough", "VASP supplied the band edges' small steps from the k-mesh to the true extrema, and the spin–orbit shift"], "electron_barrier_eV": 0.95, "hole_barrier_eV": 1.29, "hse06_band_gap_eV": 2.23, "interface_energy_J_per_m2": 1.56, "interface_energy_with_no_reservoir_J_per_m2": 1.62, "values_are": "means over the cells", "cells_without_a_result": 0, "barrier_standard_error_eV": 0.08, "barrier_standard_error_is": "from the 0.14 eV by which such a contact's cells usually scatter", "chemical_potentials_against_the_elements_eV": {"Ga": -0.53, "P": -0.53, "Os": 0.0}, "cells": [{"contact_face": "(10-11)", "contact_strains_percent": [4.2, -0.4], "area_angstrom2": 84.0, "formula": "Ga55Os84P57", "electron_barrier_eV": 0.83, "hole_barrier_eV": 1.4, "interface_energy_J_per_m2": 1.24, "rough_electron_barriers_at_the_semiconductors_upper_and_lower_faces_from_the_field_in_its_middle_eV": [0.74, 0.93], "k_mesh": [4, 2, 1], "largest_force_eV_per_angstrom": 0.101, "relaxation_settled": true, "thickest_mixed_layer_angstrom": 0.0, "contact_atoms": 84, "contact_atoms_over_3.6_angstrom_from_the_semiconductors": 52, "structure_from_the_learned_potential": {"lattice_angstrom": [[3.854, 5.45, 0.0], [-11.561, 5.45, 0.0], [1.641, 0.767, 41.259]], "species": ["Os", "Os", "Os", "Os", "Os", "Os", "Os", "Os", "Os", "Os", "Os", "Os", "Os", "Os", "Os", "Os", "Os", "Os", "Os", "Os", "Os", "Os", "Os", "Os", "P", "P", "P", "Ga", "Ga", "P", "Ga", "Ga", "Ga", "Ga", "Ga", "Ga", "P", "P", "P", "P", "P", "P", "P", "P", "Ga", "Ga", "Ga", "Ga", "Ga", "Ga", "Ga", "Ga", "P", "P", "P", "P", "Ga", "P", "Ga", "P", "Ga", "P", "Ga", "P", "Ga", "P", "Ga", "P", "Ga", "P", "Ga", "P", "Ga", "P", "Ga", "P", "Ga", "P", "Ga", "P", "Ga", "P", "Ga", "P", "Ga", "P", "Ga", "P", "Ga", "P", "Ga", "P", "Ga", "P", "Ga", "P", "Ga", "P", "Ga", "P", "Ga", "P", "Ga", "P", "Ga", "P", "Ga", "P", "Ga", "P", "Ga", "P", "P", "P", "P", "P", "Ga", "Ga", "Ga", "Ga", "Ga", "P", "P", "P", "Ga", "Ga", "P", "Ga", "Ga", "P", "P", "Ga", "P", "Ga", "P", "P", "Os", "Os", "Os", "Os", "Os", "Os", "Os", "Os", "Os", "Os", "Os", "Os", "Os", "Os", "Os", "Os", "Os", "Os", "Os", "Os", "Os", "Os", "Os", "Os", "Os", "Os", "Os", "Os", "Os", "Os", "Os", "Os", "Os", "Os", "Os", "Os", "Os", "Os", "Os", "Os", "Os", "Os", "Os", "Os", "Os", "Os", "Os", "Os", "Os", "Os", "Os", "Os", "Os", "Os", "Os", "Os", "Os", "Os", "Os", "Os"], "cartesian_positions_angstrom": [[-0.165, 2.72, -17.686], [-6.582, 8.184, -17.676], [-5.292, 2.72, -17.678], [-11.071, 5.453, -17.671], [-0.809, 5.455, -17.675], [-5.945, 5.46, -17.66], [-2.727, 2.013, -17.326], [-8.515, 4.767, -17.295], [-9.151, 7.433, -17.31], [-3.382, 4.716, -17.301], [1.752, 4.745, -17.319], [-4.033, 7.445, -17.312], [-7.994, 9.251, -15.649], [-6.673, 3.794, -15.626], [-2.199, 6.532, -15.599], [-0.895, 1.082, -15.595], [-1.553, 3.799, -15.552], [-7.326, 6.566, -15.459], [0.968, 3.122, -15.383], [0.381, 5.793, -15.369], [-4.808, 5.823, -15.348], [-5.445, 8.504, -15.348], [-4.122, 3.047, -15.295], [-9.92, 5.802, -15.284], [-9.054, 7.602, -13.991], [-2.385, 1.965, -13.988], [-1.973, 7.995, -13.829], [-8.168, 4.721, -13.77], [-3.195, 4.891, -13.74], [-5.806, 7.015, -13.619], [-7.677, 10.574, -13.548], [-0.134, 4.441, -13.468], [-9.487, 8.109, -11.624], [-2.056, 2.553, -11.618], [-5.758, 2.964, -11.539], [-5.785, 8.133, -11.499], [-3.727, 4.208, -11.526], [-7.786, 4.16, -11.518], [-7.677, 9.59, -11.464], [-0.016, 3.778, -11.344], [-1.873, 6.888, -9.711], [-1.968, 1.271, -9.657], [-9.599, 6.822, -9.642], [-5.78, 6.786, -9.596], [-3.786, 5.533, -9.605], [-0.037, 5.395, -9.594], [-7.68, 10.936, -9.56], [-7.72, 5.455, -9.562], [-1.953, 2.698, -7.726], [-1.888, 8.2, -7.724], [-9.627, 8.203, -7.711], [-5.774, 8.173, -7.68], [-3.826, 4.12, -7.717], [-7.696, 4.065, -7.685], [-7.691, 9.546, -7.676], [-0.029, 4.058, -7.679], [-7.703, 5.451, -5.768], [-5.775, 6.804, -5.773], [-3.838, 5.458, -5.768], [-1.916, 6.828, -5.801], [0.005, 0.014, -5.758], [-9.626, 6.82, -5.797], [-0.01, 5.447, -5.763], [-1.937, 1.352, -5.792], [-5.781, 8.175, -3.854], [-7.708, 4.088, -3.854], [-5.781, 2.725, -3.854], [-3.854, 4.088, -3.854], [1.927, 2.725, -3.854], [-7.708, 9.538, -3.854], [-1.927, 2.725, -3.854], [0.0, 4.088, -3.854], [-7.708, 5.45, -1.927], [-5.781, 6.812, -1.927], [-3.854, 5.45, -1.927], [-1.927, 6.812, -1.927], [0.0, 0.0, -1.927], [-9.634, 6.812, -1.927], [0.0, 5.45, -1.927], [-1.927, 1.362, -1.927], [-5.781, 8.175, 0.0], [-7.708, 4.088, 0.0], [-1.927, 8.175, 0.0], [-3.854, 4.088, 0.0], [1.927, 2.725, 0.0], [-7.708, 9.538, 0.0], [-1.927, 2.725, 0.0], [0.0, 4.088, 0.0], [-7.708, 5.45, 1.927], [-5.781, 6.812, 1.927], [-3.854, 5.45, 1.927], [-1.927, 6.812, 1.927], [0.0, 0.0, 1.927], [-9.634, 6.812, 1.927], [0.0, 5.45, 1.927], [-1.927, 1.362, 1.927], [-5.781, 8.175, 3.854], [-7.708, 4.088, 3.854], [-5.781, 2.725, 3.854], [-3.854, 4.088, 3.854], [1.927, 2.725, 3.854], [-7.708, 9.538, 3.854], [-1.927, 2.725, 3.854], [0.0, 4.088, 3.854], [-7.68, 5.458, 5.762], [-5.76, 6.82, 5.781], [-3.87, 5.41, 5.802], [-1.954, 6.781, 5.764], [-0.02, -0.003, 5.764], [-9.64, 6.772, 5.75], [-0.002, 5.466, 5.776], [-1.927, 1.376, 5.8], [-7.754, 9.479, 7.662], [-7.664, 4.125, 7.719], [0.018, 4.111, 7.727], [-3.888, 4.0, 7.751], [-5.745, 8.261, 7.638], [-9.701, 8.155, 7.623], [-1.898, 2.749, 7.716], [-1.948, 8.113, 7.682], [-7.697, 5.665, 9.498], [-1.944, 6.554, 9.48], [-5.724, 6.94, 9.55], [-9.758, 6.808, 9.535], [-7.679, 10.731, 9.619], [-4.022, 5.326, 9.683], [-1.842, 1.367, 9.651], [0.109, 5.366, 9.732], [-1.984, 7.182, 11.625], [-1.835, 2.4, 11.639], [-7.667, 5.167, 11.742], [-5.331, 7.544, 11.773], [-7.631, 9.686, 11.788], [-10.223, 7.308, 11.775], [-4.493, 4.658, 12.011], [0.441, 4.778, 12.051], [2.227, 3.703, 13.274], [-2.898, 3.65, 13.328], [1.563, 6.427, 13.355], [-3.569, 6.416, 13.36], [-4.188, 9.117, 13.386], [-8.665, 6.374, 13.422], [-0.362, 2.923, 13.458], [-6.147, 5.636, 13.531], [-6.803, 8.4, 13.637], [-11.269, 5.647, 13.641], [-1.026, 5.679, 13.66], [-5.481, 2.955, 13.68], [-10.122, 7.501, 15.316], [-3.663, 2.018, 15.337], [-9.447, 4.732, 15.349], [-4.321, 4.757, 15.34], [-4.978, 7.443, 15.349], [0.811, 4.703, 15.332], [-1.764, 4.014, 15.674], [-8.189, 9.467, 15.69], [-1.118, 1.282, 15.689], [-6.893, 4.014, 15.713], [-7.54, 6.752, 15.714], [-2.407, 6.759, 15.716], [0.013, 3.072, 17.41], [-0.615, 5.794, 17.409], [-5.113, 3.074, 17.428], [-5.758, 5.792, 17.423], [-6.406, 8.526, 17.424], [-10.894, 5.797, 17.414], [-2.57, 2.338, 17.758], [-3.205, 5.055, 17.749], [-3.856, 7.793, 17.758], [-8.35, 5.06, 17.769], [-8.998, 7.785, 17.746], [1.929, 5.064, 17.737], [-1.414, 4.122, 19.462], [-2.058, 6.844, 19.461], [-6.553, 4.123, 19.474], [-7.195, 6.848, 19.465], [-7.843, 9.573, 19.459], [-0.771, 1.395, 19.459], [-4.001, 3.395, 19.825], [-4.644, 6.115, 19.822], [-5.289, 8.844, 19.822], [-9.78, 6.117, 19.819], [1.134, 3.393, 19.815], [0.494, 6.118, 19.811], [-2.85, 5.182, 21.537], [-3.486, 7.904, 21.521], [-7.985, 5.177, 21.542], [-8.626, 7.907, 21.525], [2.288, 5.179, 21.516], [-2.204, 2.45, 21.525], [-5.44, 4.444, 21.873], [-6.078, 7.172, 21.867], [-6.725, 9.895, 21.861], [0.344, 1.716, 21.856], [-0.298, 4.447, 21.86], [-0.944, 7.168, 21.86]]}, "structure_relaxed_in_r2scan": {"lattice_angstrom": [[3.854, 5.45, 0.0], [-11.561, 5.45, 0.0], [1.597, 0.756, 41.246]], "species": ["Os", "Os", "Os", "Os", "Os", "Os", "Os", "Os", "Os", "Os", "Os", "Os", "Os", "Os", "Os", "Os", "Os", "Os", "Os", "Os", "Os", "Os", "Os", "Os", "P", "P", "P", "Ga", "Ga", "P", "Ga", "Ga", "Ga", "Ga", "Ga", "Ga", "P", "P", "P", "P", "P", "P", "P", "P", "Ga", "Ga", "Ga", "Ga", "Ga", "Ga", "Ga", "Ga", "P", "P", "P", "P", "Ga", "P", "Ga", "P", "Ga", "P", "Ga", "P", "Ga", "P", "Ga", "P", "Ga", "P", "Ga", "P", "Ga", "P", "Ga", "P", "Ga", "P", "Ga", "P", "Ga", "P", "Ga", "P", "Ga", "P", "Ga", "P", "Ga", "P", "Ga", "P", "Ga", "P", "Ga", "P", "Ga", "P", "Ga", "P", "Ga", "P", "Ga", "P", "Ga", "P", "Ga", "P", "Ga", "P", "Ga", "P", "P", "P", "P", "P", "Ga", "Ga", "Ga", "Ga", "Ga", "P", "P", "P", "Ga", "Ga", "P", "Ga", "Ga", "P", "P", "Ga", "P", "Ga", "P", "P", "Os", "Os", "Os", "Os", "Os", "Os", "Os", "Os", "Os", "Os", "Os", "Os", "Os", "Os", "Os", "Os", "Os", "Os", "Os", "Os", "Os", "Os", "Os", "Os", "Os", "Os", "Os", "Os", "Os", "Os", "Os", "Os", "Os", "Os", "Os", "Os", "Os", "Os", "Os", "Os", "Os", "Os", "Os", "Os", "Os", "Os", "Os", "Os", "Os", "Os", "Os", "Os", "Os", "Os", "Os", "Os", "Os", "Os", "Os", "Os"], "cartesian_positions_angstrom": [[-0.169, 2.706, -17.709], [-6.592, 8.193, -17.682], [-5.305, 2.713, -17.687], [-11.079, 5.448, -17.678], [-0.819, 5.458, -17.675], [-5.948, 5.449, -17.67], [-2.716, 2.02, -17.308], [-8.503, 4.774, -17.281], [-9.13, 7.446, -17.297], [-3.373, 4.732, -17.291], [1.761, 4.764, -17.31], [-4.029, 7.456, -17.276], [-8.014, 9.262, -15.63], [-6.683, 3.786, -15.623], [-2.208, 6.524, -15.61], [-0.906, 1.066, -15.593], [-1.584, 3.811, -15.54], [-7.337, 6.569, -15.46], [0.95, 3.136, -15.406], [0.372, 5.786, -15.384], [-4.825, 5.839, -15.362], [-5.456, 8.509, -15.356], [-4.124, 3.058, -15.307], [-9.906, 5.812, -15.297], [-9.082, 7.651, -13.994], [-2.38, 1.964, -13.993], [-1.965, 7.987, -13.85], [-8.155, 4.723, -13.769], [-3.187, 4.926, -13.741], [-5.837, 7.009, -13.638], [-7.661, 10.619, -13.556], [-0.134, 4.428, -13.493], [-9.48, 8.112, -11.627], [-2.05, 2.559, -11.614], [-5.757, 2.966, -11.539], [-5.808, 8.138, -11.508], [-3.732, 4.205, -11.543], [-7.791, 4.141, -11.52], [-7.678, 9.605, -11.476], [-0.013, 3.771, -11.361], [-1.87, 6.88, -9.708], [-1.97, 1.266, -9.647], [-9.595, 6.826, -9.63], [-5.786, 6.783, -9.596], [-3.79, 5.528, -9.629], [-0.035, 5.379, -9.622], [-7.676, 10.938, -9.577], [-7.728, 5.448, -9.578], [-1.953, 2.69, -7.738], [-1.887, 8.191, -7.735], [-9.627, 8.201, -7.718], [-5.778, 8.166, -7.691], [-3.824, 4.123, -7.724], [-7.694, 4.062, -7.69], [-7.69, 9.549, -7.682], [-0.03, 4.06, -7.685], [-7.706, 5.446, -5.78], [-5.776, 6.805, -5.769], [-3.839, 5.455, -5.781], [-1.914, 6.827, -5.794], [0.003, 0.01, -5.77], [-9.628, 6.822, -5.789], [-0.009, 5.441, -5.777], [-1.937, 1.355, -5.785], [-5.781, 8.175, -3.854], [-7.708, 4.088, -3.854], [-5.781, 2.725, -3.854], [-3.854, 4.088, -3.854], [1.927, 2.725, -3.854], [-7.708, 9.538, -3.854], [-1.927, 2.725, -3.854], [0.0, 4.088, -3.854], [-7.708, 5.45, -1.927], [-5.781, 6.812, -1.927], [-3.854, 5.45, -1.927], [-1.927, 6.812, -1.927], [0.0, 0.0, -1.927], [-9.634, 6.812, -1.927], [0.0, 5.45, -1.927], [-1.927, 1.362, -1.927], [-5.781, 8.175, 0.0], [-7.708, 4.088, 0.0], [-1.927, 8.175, 0.0], [-3.854, 4.088, 0.0], [1.927, 2.725, 0.0], [-7.708, 9.538, 0.0], [-1.927, 2.725, 0.0], [0.0, 4.088, 0.0], [-7.708, 5.45, 1.927], [-5.781, 6.812, 1.927], [-3.854, 5.45, 1.927], [-1.927, 6.812, 1.927], [0.0, 0.0, 1.927], [-9.634, 6.812, 1.927], [0.0, 5.45, 1.927], [-1.927, 1.362, 1.927], [-5.781, 8.175, 3.854], [-7.708, 4.088, 3.854], [-5.781, 2.725, 3.854], [-3.854, 4.088, 3.854], [1.927, 2.725, 3.854], [-7.708, 9.538, 3.854], [-1.927, 2.725, 3.854], [0.0, 4.088, 3.854], [-7.674, 5.455, 5.774], [-5.755, 6.826, 5.783], [-3.868, 5.406, 5.814], [-1.952, 6.785, 5.766], [-0.017, -0.01, 5.776], [-9.634, 6.773, 5.748], [-0.003, 5.462, 5.788], [-1.923, 1.375, 5.798], [-7.748, 9.472, 7.659], [-7.653, 4.129, 7.721], [0.028, 4.101, 7.72], [-3.884, 3.991, 7.743], [-5.732, 8.258, 7.659], [-9.692, 8.143, 7.634], [-1.893, 2.736, 7.734], [-1.946, 8.1, 7.705], [-7.682, 5.678, 9.5], [-1.945, 6.532, 9.489], [-5.711, 6.941, 9.56], [-9.753, 6.791, 9.534], [-7.688, 10.726, 9.622], [-4.017, 5.312, 9.693], [-1.842, 1.368, 9.671], [0.11, 5.356, 9.736], [-1.946, 7.127, 11.652], [-1.809, 2.417, 11.657], [-7.642, 5.185, 11.761], [-5.32, 7.564, 11.79], [-7.634, 9.695, 11.81], [-10.196, 7.292, 11.774], [-4.481, 4.657, 12.027], [0.438, 4.801, 12.069], [2.226, 3.699, 13.285], [-2.885, 3.653, 13.336], [1.574, 6.445, 13.368], [-3.571, 6.432, 13.367], [-4.163, 9.139, 13.401], [-8.639, 6.379, 13.44], [-0.331, 2.919, 13.453], [-6.128, 5.67, 13.523], [-6.79, 8.432, 13.64], [-11.251, 5.672, 13.644], [-0.993, 5.729, 13.669], [-5.462, 2.964, 13.67], [-10.122, 7.512, 15.305], [-3.653, 2.029, 15.319], [-9.443, 4.738, 15.316], [-4.324, 4.769, 15.324], [-4.986, 7.451, 15.332], [0.82, 4.714, 15.319], [-1.752, 4.052, 15.691], [-8.169, 9.495, 15.695], [-1.094, 1.305, 15.687], [-6.872, 4.032, 15.728], [-7.526, 6.784, 15.734], [-2.385, 6.79, 15.723], [0.007, 3.076, 17.405], [-0.619, 5.811, 17.416], [-5.12, 3.083, 17.425], [-5.759, 5.795, 17.422], [-6.416, 8.534, 17.426], [-10.9, 5.807, 17.412], [-2.588, 2.346, 17.741], [-3.208, 5.059, 17.738], [-3.872, 7.804, 17.749], [-8.366, 5.061, 17.747], [-9.002, 7.793, 17.746], [1.911, 5.072, 17.736], [-1.426, 4.122, 19.456], [-2.078, 6.847, 19.453], [-6.567, 4.127, 19.468], [-7.204, 6.854, 19.456], [-7.859, 9.578, 19.451], [-0.788, 1.401, 19.447], [-4.011, 3.402, 19.821], [-4.664, 6.119, 19.823], [-5.302, 8.849, 19.817], [-9.793, 6.124, 19.812], [1.114, 3.4, 19.809], [0.475, 6.116, 19.812], [-2.871, 5.19, 21.531], [-3.501, 7.914, 21.53], [-8.0, 5.181, 21.534], [-8.653, 7.909, 21.527], [2.276, 5.184, 21.522], [-2.215, 2.453, 21.521], [-5.46, 4.453, 21.858], [-6.1, 7.183, 21.858], [-6.746, 9.899, 21.854], [0.314, 1.712, 21.842], [-0.327, 4.46, 21.854], [-0.972, 7.172, 21.85]]}}, {"contact_face": "(0001)", "contact_strains_percent": [1.6, -0.5], "area_angstrom2": 105.0, "formula": "Ga70Os110P71", "electron_barrier_eV": 1.07, "hole_barrier_eV": 1.17, "interface_energy_J_per_m2": 1.59, "k_mesh": [6, 2, 1], "largest_force_eV_per_angstrom": 0.058, "relaxation_settled": true, "thickest_mixed_layer_angstrom": 0.2, "contact_atoms": 110, "contact_atoms_over_3.6_angstrom_from_the_semiconductors": 74, "structure_from_the_learned_potential": {"lattice_angstrom": [[0.0, 5.45, 0.0], [-19.269, 0.0, 0.0], [-6.614, -1.563, 42.189]], "species": ["Os", "Os", "Os", "Os", "Os", "Os", "Os", "Os", "Os", "Os", "Os", "Os", "Os", "Os", "Os", "Os", "Os", "Os", "Os", "Os", "Os", "Os", "Os", "Os", "Os", "Os", "Os", "Os", "Os", "Ga", "Os", "Os", "P", "P", "P", "P", "P", "Ga", "Ga", "Ga", "Ga", "P", "Ga", "P", "Ga", "P", "Ga", "Ga", "Ga", "P", "P", "Ga", "Ga", "Ga", "Ga", "P", "P", "Ga", "P", "P", "P", "Ga", "P", "Ga", "P", "Ga", "P", "Ga", "P", "Ga", "P", "Ga", "P", "Ga", "P", "Ga", "P", "Ga", "P", "Ga", "P", "Ga", "P", "Ga", "P", "Ga", "P", "Ga", "P", "Ga", "P", "Ga", "P", "Ga", "P", "Ga", "P", "Ga", "P", "Ga", "P", "Ga", "P", "Ga", "P", "Ga", "P", "Ga", "P", "Ga", "P", "Ga", "P", "Ga", "P", "Ga", "P", "Ga", "P", "Ga", "P", "Ga", "P", "Ga", "P", "Ga", "P", "Ga", "P", "Ga", "P", "P", "P", "P", "P", "P", "Ga", "Ga", "Ga", "Ga", "Ga", "Ga", "Ga", "Ga", "Ga", "P", "Ga", "P", "P", "P", "P", "P", "P", "P", "P", "Ga", "Ga", "Ga", "Ga", "Ga", "P", "Ga", "Ga", "Ga", "Ga", "P", "P", "P", "P", "P", "P", "Os", "Os", "Ga", "Os", "Os", "Os", "Os", "Os", "Os", "Os", "Os", "Os", "Os", "Os", "Os", "Os", "Os", "Os", "Os", "Os", "Os", "Os", "Os", "Os", "Os", "Os", "Os", "Os", "Os", "Os", "Os", "Os", "Os", "Os", "Os", "Os", "Os", "Os", "Os", "Os", "Os", "Os", "Os", "Os", "Os", "Os", "Os", "Os", "Os", "Os", "Os", "Os", "Os", "Os", "Os", "Os", "Os", "Os", "Os", "Os", "Os", "Os", "Os", "Os", "Os", "Os", "Os", "Os", "Os", "Os", "Os", "Os", "Os", "Os", "Os", "Os", "Os", "Os", "Os", "Os"], "cartesian_positions_angstrom": [[-5.674, 0.512, -15.836], [-10.468, 0.519, -15.833], [-15.274, 3.211, -15.804], [-5.664, 3.235, -15.825], [-3.261, 1.88, -15.786], [-17.73, 4.6, -15.784], [-8.1, 1.882, -15.824], [-0.857, 3.238, -15.757], [-8.076, 4.602, -15.825], [-0.86, 0.509, -15.756], [-10.458, 3.225, -15.814], [-15.28, 0.501, -15.776], [-3.254, 4.597, -15.77], [-12.892, 4.613, -15.784], [-17.705, 1.882, -15.759], [-12.908, 1.86, -15.765], [-6.494, 1.872, -13.779], [-11.249, 4.597, -13.746], [-16.151, 4.515, -13.707], [-11.264, 1.866, -13.71], [-6.447, 4.605, -13.715], [-13.693, 3.249, -13.673], [-18.52, 0.484, -13.634], [-8.879, 0.527, -13.672], [-4.147, 0.511, -13.652], [-16.085, 1.895, -13.629], [-8.876, 3.23, -13.652], [-18.49, 3.285, -13.606], [-4.148, 3.245, -13.62], [-1.691, 1.885, -13.51], [-13.648, 0.488, -13.47], [-1.662, 4.608, -13.452], [-15.436, 0.338, -11.962], [-7.982, 4.628, -11.965], [-3.423, 4.624, -11.876], [-12.538, 4.548, -11.839], [-19.271, 4.645, -11.814], [-5.135, 1.953, -11.689], [-9.783, 1.951, -11.688], [-17.691, 2.035, -11.643], [-12.753, 2.066, -11.61], [-1.903, 1.522, -9.782], [-7.695, 5.369, -9.706], [-5.694, 1.219, -9.594], [-15.419, 0.267, -9.579], [-9.671, 1.215, -9.532], [-3.63, 5.427, -9.594], [-11.694, 5.357, -9.59], [-0.135, 5.48, -9.542], [-17.456, 1.401, -9.459], [-13.415, 1.474, -9.456], [-1.911, 2.612, -7.729], [-5.725, 2.686, -7.726], [-9.623, 2.689, -7.684], [-17.38, 2.845, -7.634], [-15.417, 4.158, -7.769], [-7.677, 4.017, -7.771], [-13.485, 2.823, -7.583], [-3.802, 4.024, -7.722], [-0.065, 4.091, -7.664], [-11.528, 4.066, -7.66], [-11.544, 0.028, -5.756], [-13.496, 1.362, -5.758], [-7.681, -0.036, -5.808], [-9.603, 1.344, -5.77], [-3.841, -0.034, -5.796], [-5.769, 1.337, -5.793], [-0.019, 0.018, -5.759], [-1.94, 1.346, -5.757], [-15.433, 0.018, -5.778], [-17.347, 1.385, -5.778], [-9.634, 2.725, -3.854], [-11.561, 4.088, -3.854], [-5.781, 2.725, -3.854], [-7.708, 4.088, -3.854], [-1.927, 2.725, -3.854], [-3.854, 4.088, -3.854], [-17.342, 2.725, -3.854], [0.0, 4.088, -3.854], [-13.488, 2.725, -3.854], [-15.415, 4.088, -3.854], [-7.708, 0.0, -1.927], [-9.634, 1.362, -1.927], [-3.854, 0.0, -1.927], [-5.781, 1.362, -1.927], [-19.269, 0.0, -1.927], [-1.927, 1.362, -1.927], [-15.415, 0.0, -1.927], [-17.342, 1.362, -1.927], [-11.561, 0.0, -1.927], [-13.488, 1.362, -1.927], [-5.781, 2.725, 0.0], [-7.708, 4.088, 0.0], [-1.927, 2.725, 0.0], [-3.854, 4.088, 0.0], [-17.342, 2.725, 0.0], [0.0, 4.088, 0.0], [-13.488, 2.725, 0.0], [-15.415, 4.088, 0.0], [-9.634, 2.725, 0.0], [-11.561, 4.088, 0.0], [-3.854, 0.0, 1.927], [-5.781, 1.362, 1.927], [-19.269, 0.0, 1.927], [-1.927, 1.362, 1.927], [-15.415, 0.0, 1.927], [-17.342, 1.362, 1.927], [-11.561, 0.0, 1.927], [-13.488, 1.362, 1.927], [-7.708, 0.0, 1.927], [-9.634, 1.362, 1.927], [-1.927, 2.725, 3.854], [-3.854, 4.088, 3.854], [-17.342, 2.725, 3.854], [0.0, 4.088, 3.854], [-13.488, 2.725, 3.854], [-15.415, 4.088, 3.854], [-9.634, 2.725, 3.854], [-11.561, 4.088, 3.854], [-5.781, 2.725, 3.854], [-7.708, 4.088, 3.854], [0.0, -0.001, 5.764], [-1.923, 1.363, 5.791], [-15.416, 0.006, 5.77], [-17.348, 1.356, 5.773], [-11.562, -0.012, 5.779], [-13.484, 1.352, 5.773], [-7.722, 0.002, 5.776], [-9.645, 1.363, 5.807], [-3.853, 0.01, 5.761], [-5.789, 1.363, 5.79], [-3.839, 4.079, 7.672], [-15.422, 4.077, 7.674], [-19.256, 4.086, 7.689], [-7.741, 4.079, 7.706], [-11.579, 4.069, 7.71], [-5.793, 2.751, 7.703], [-17.321, 2.72, 7.691], [-13.521, 2.713, 7.694], [-1.91, 2.726, 7.718], [-9.657, 2.698, 7.761], [-3.843, 5.488, 9.538], [-19.202, 5.523, 9.548], [-11.655, 5.497, 9.581], [-7.724, 5.447, 9.618], [-5.789, 1.305, 9.584], [-15.438, 5.304, 9.672], [-13.591, 1.32, 9.598], [-17.271, 1.345, 9.609], [-1.898, 1.369, 9.681], [-9.679, 1.334, 9.743], [-3.896, 4.057, 11.364], [-19.123, 4.082, 11.385], [-7.638, 3.945, 11.423], [-11.755, 4.045, 11.415], [-1.873, 2.904, 11.485], [-13.71, 2.673, 11.497], [-17.185, 2.694, 11.527], [-9.722, 2.874, 11.556], [-5.685, 2.509, 11.565], [-15.438, 4.203, 11.739], [-4.401, 4.627, 13.542], [-18.917, 4.778, 13.554], [-12.14, 4.681, 13.586], [-7.267, 4.544, 13.604], [-4.468, 1.642, 13.739], [-13.78, 1.758, 13.765], [-17.205, 1.787, 13.812], [-7.395, 1.586, 13.867], [-1.685, 2.856, 13.854], [-9.998, 2.872, 13.938], [-3.438, 3.014, 15.392], [-15.473, 1.723, 15.392], [-15.499, 4.436, 15.449], [-8.265, 3.032, 15.522], [-17.93, 0.345, 15.559], [-13.056, 0.367, 15.566], [-10.645, 4.42, 15.624], [-1.061, 4.367, 15.618], [-5.823, 1.648, 15.64], [-13.059, 3.023, 15.602], [-17.946, 3.07, 15.611], [-8.276, 0.291, 15.668], [-3.48, 0.316, 15.661], [-5.839, 4.38, 15.683], [-1.022, 1.644, 15.673], [-10.714, 1.596, 15.691], [-2.653, 1.686, 17.741], [-17.076, 1.682, 17.71], [-2.652, 4.379, 17.743], [-14.684, 3.042, 17.709], [-7.466, 4.377, 17.764], [-14.691, 0.321, 17.711], [-12.272, 4.416, 17.732], [-5.044, 0.3, 17.766], [-0.248, 3.032, 17.746], [-9.858, 3.026, 17.767], [-5.038, 3.024, 17.775], [-12.296, 1.681, 17.751], [-17.087, 4.42, 17.735], [-7.48, 1.677, 17.785], [-0.214, 0.28, 17.769], [-9.856, 0.29, 17.795], [-13.099, 0.315, 19.888], [-13.093, 3.047, 19.894], [-10.678, 4.39, 19.925], [-8.259, 0.305, 19.946], [-10.678, 1.674, 19.927], [-8.273, 3.034, 19.936], [-5.86, 4.39, 19.941], [-3.446, 0.308, 19.921], [-5.864, 1.67, 19.931], [-3.45, 3.032, 19.923], [-1.052, 4.39, 19.913], [-17.89, 0.316, 19.896], [-1.049, 1.664, 19.911], [-17.897, 3.039, 19.886], [-15.491, 4.403, 19.869], [-15.494, 1.678, 19.869], [-14.692, 0.313, 22.042], [-14.69, 3.038, 22.04], [-12.279, 4.401, 22.058], [-9.866, 0.308, 22.082], [-12.28, 1.675, 22.056], [-9.866, 3.034, 22.092], [-7.461, 4.394, 22.098], [-5.052, 0.308, 22.089], [-7.462, 1.671, 22.098], [-5.054, 3.031, 22.096], [-2.645, 4.393, 22.083], [-0.236, 0.306, 22.062], [-2.644, 1.668, 22.087], [-0.236, 3.032, 22.058], [-17.095, 4.398, 22.051], [-17.093, 1.676, 22.045], [-13.095, 0.315, 24.196], [-13.094, 3.036, 24.199], [-10.672, 4.399, 24.24], [-8.268, 0.309, 24.269], [-10.673, 1.675, 24.238], [-8.269, 3.033, 24.269], [-5.869, 4.403, 24.257], [-3.451, 0.299, 24.246], [-5.87, 1.67, 24.263], [-3.451, 3.032, 24.245], [-1.044, 4.396, 24.236], [-17.912, 0.312, 24.207], [-1.03, 1.671, 24.224], [-17.908, 3.033, 24.209], [-15.495, 4.4, 24.197], [-15.496, 1.677, 24.196]]}, "structure_relaxed_in_r2scan": {"lattice_angstrom": [[0.0, 5.45, 0.0], [-19.269, 0.0, 0.0], [-6.61, -1.561, 42.145]], "species": ["Os", "Os", "Os", "Os", "Os", "Os", "Os", "Os", "Os", "Os", "Os", "Os", "Os", "Os", "Os", "Os", "Os", "Os", "Os", "Os", "Os", "Os", "Os", "Os", "Os", "Os", "Os", "Os", "Os", "Ga", "Os", "Os", "P", "P", "P", "P", "P", "Ga", "Ga", "Ga", "Ga", "P", "Ga", "P", "Ga", "P", "Ga", "Ga", "Ga", "P", "P", "Ga", "Ga", "Ga", "Ga", "P", "P", "Ga", "P", "P", "P", "Ga", "P", "Ga", "P", "Ga", "P", "Ga", "P", "Ga", "P", "Ga", "P", "Ga", "P", "Ga", "P", "Ga", "P", "Ga", "P", "Ga", "P", "Ga", "P", "Ga", "P", "Ga", "P", "Ga", "P", "Ga", "P", "Ga", "P", "Ga", "P", "Ga", "P", "Ga", "P", "Ga", "P", "Ga", "P", "Ga", "P", "Ga", "P", "Ga", "P", "Ga", "P", "Ga", "P", "Ga", "P", "Ga", "P", "Ga", "P", "Ga", "P", "Ga", "P", "Ga", "P", "Ga", "P", "Ga", "P", "P", "P", "P", "P", "P", "Ga", "Ga", "Ga", "Ga", "Ga", "Ga", "Ga", "Ga", "Ga", "P", "Ga", "P", "P", "P", "P", "P", "P", "P", "P", "Ga", "Ga", "Ga", "Ga", "Ga", "P", "Ga", "Ga", "Ga", "Ga", "P", "P", "P", "P", "P", "P", "Os", "Os", "Ga", "Os", "Os", "Os", "Os", "Os", "Os", "Os", "Os", "Os", "Os", "Os", "Os", "Os", "Os", "Os", "Os", "Os", "Os", "Os", "Os", "Os", "Os", "Os", "Os", "Os", "Os", "Os", "Os", "Os", "Os", "Os", "Os", "Os", "Os", "Os", "Os", "Os", "Os", "Os", "Os", "Os", "Os", "Os", "Os", "Os", "Os", "Os", "Os", "Os", "Os", "Os", "Os", "Os", "Os", "Os", "Os", "Os", "Os", "Os", "Os", "Os", "Os", "Os", "Os", "Os", "Os", "Os", "Os", "Os", "Os", "Os", "Os", "Os", "Os", "Os", "Os", "Os"], "cartesian_positions_angstrom": [[-5.68, 0.518, -15.838], [-10.484, 0.519, -15.829], [-15.281, 3.223, -15.787], [-5.68, 3.237, -15.839], [-3.257, 1.881, -15.801], [-17.727, 4.608, -15.805], [-8.092, 1.881, -15.823], [-0.883, 3.244, -15.772], [-8.076, 4.609, -15.832], [-0.871, 0.505, -15.776], [-10.468, 3.238, -15.818], [-15.3, 0.496, -15.796], [-3.249, 4.603, -15.757], [-12.88, 4.611, -15.809], [-17.704, 1.876, -15.765], [-12.904, 1.856, -15.783], [-6.48, 1.874, -13.773], [-11.266, 4.597, -13.76], [-16.145, 4.547, -13.737], [-11.265, 1.884, -13.719], [-6.468, 4.607, -13.735], [-13.684, 3.251, -13.717], [-18.516, 0.478, -13.646], [-8.884, 0.521, -13.694], [-4.148, 0.507, -13.658], [-16.092, 1.86, -13.627], [-8.871, 3.246, -13.665], [-18.496, 3.292, -13.645], [-4.16, 3.252, -13.638], [-1.698, 1.873, -13.553], [-13.638, 0.485, -13.402], [-1.67, 4.596, -13.458], [-15.443, 0.294, -11.954], [-7.974, 4.637, -11.968], [-3.444, 4.615, -11.89], [-12.486, 4.557, -11.823], [-19.262, 4.643, -11.842], [-5.148, 1.952, -11.698], [-9.776, 1.957, -11.704], [-17.696, 2.049, -11.663], [-12.794, 2.111, -11.605], [-1.908, 1.527, -9.812], [-7.698, 5.371, -9.696], [-5.688, 1.211, -9.595], [-15.427, 0.268, -9.573], [-9.674, 1.218, -9.549], [-3.633, 5.422, -9.594], [-11.696, 5.378, -9.568], [-0.139, 5.488, -9.55], [-17.469, 1.402, -9.472], [-13.425, 1.484, -9.457], [-1.911, 2.604, -7.749], [-5.724, 2.682, -7.735], [-9.627, 2.692, -7.699], [-17.385, 2.843, -7.649], [-15.423, 4.159, -7.764], [-7.676, 4.014, -7.763], [-13.489, 2.826, -7.587], [-3.798, 4.019, -7.714], [-0.071, 4.091, -7.672], [-11.533, 4.07, -7.652], [-11.543, 0.031, -5.762], [-13.497, 1.364, -5.756], [-7.682, -0.036, -5.816], [-9.604, 1.35, -5.771], [-3.841, -0.034, -5.801], [-5.767, 1.34, -5.79], [-0.02, 0.016, -5.768], [-1.938, 1.35, -5.759], [-15.437, 0.021, -5.784], [-17.352, 1.389, -5.781], [-9.634, 2.725, -3.854], [-11.561, 4.088, -3.854], [-5.781, 2.725, -3.854], [-7.708, 4.088, -3.854], [-1.927, 2.725, -3.854], [-3.854, 4.088, -3.854], [-17.342, 2.725, -3.854], [0.0, 4.088, -3.854], [-13.488, 2.725, -3.854], [-15.415, 4.088, -3.854], [-7.708, 0.0, -1.927], [-9.634, 1.362, -1.927], [-3.854, 0.0, -1.927], [-5.781, 1.362, -1.927], [-19.269, 0.0, -1.927], [-1.927, 1.362, -1.927], [-15.415, 0.0, -1.927], [-17.342, 1.362, -1.927], [-11.561, 0.0, -1.927], [-13.488, 1.362, -1.927], [-5.781, 2.725, 0.0], [-7.708, 4.088, 0.0], [-1.927, 2.725, 0.0], [-3.854, 4.088, 0.0], [-17.342, 2.725, 0.0], [0.0, 4.088, 0.0], [-13.488, 2.725, 0.0], [-15.415, 4.088, 0.0], [-9.634, 2.725, 0.0], [-11.561, 4.088, 0.0], [-3.854, 0.0, 1.927], [-5.781, 1.362, 1.927], [-19.269, 0.0, 1.927], [-1.927, 1.362, 1.927], [-15.415, 0.0, 1.927], [-17.342, 1.362, 1.927], [-11.561, 0.0, 1.927], [-13.488, 1.362, 1.927], [-7.708, 0.0, 1.927], [-9.634, 1.362, 1.927], [-1.927, 2.725, 3.854], [-3.854, 4.088, 3.854], [-17.342, 2.725, 3.854], [0.0, 4.088, 3.854], [-13.488, 2.725, 3.854], [-15.415, 4.088, 3.854], [-9.634, 2.725, 3.854], [-11.561, 4.088, 3.854], [-5.781, 2.725, 3.854], [-7.708, 4.088, 3.854], [0.001, -0.007, 5.775], [-1.921, 1.364, 5.794], [-15.416, 0.005, 5.775], [-17.347, 1.357, 5.771], [-11.563, -0.013, 5.785], [-13.484, 1.354, 5.773], [-7.723, 0.002, 5.782], [-9.646, 1.367, 5.804], [-3.85, 0.008, 5.77], [-5.788, 1.365, 5.791], [-3.835, 4.082, 7.684], [-15.418, 4.077, 7.675], [-19.253, 4.086, 7.703], [-7.741, 4.088, 7.711], [-11.583, 4.077, 7.717], [-5.792, 2.76, 7.707], [-17.318, 2.717, 7.696], [-13.52, 2.711, 7.699], [-1.905, 2.723, 7.733], [-9.66, 2.708, 7.762], [-3.843, 5.489, 9.559], [-19.192, 5.519, 9.577], [-11.655, 5.502, 9.598], [-7.726, 5.465, 9.624], [-5.787, 1.317, 9.582], [-15.429, 5.291, 9.688], [-13.592, 1.324, 9.602], [-17.256, 1.334, 9.6], [-1.895, 1.366, 9.695], [-9.682, 1.347, 9.736], [-3.896, 4.065, 11.39], [-19.093, 4.062, 11.397], [-7.646, 3.982, 11.433], [-11.764, 4.058, 11.431], [-1.856, 2.913, 11.496], [-13.706, 2.682, 11.504], [-17.163, 2.67, 11.524], [-9.729, 2.884, 11.553], [-5.716, 2.553, 11.544], [-15.435, 4.212, 11.767], [-4.375, 4.64, 13.569], [-18.814, 4.655, 13.596], [-12.168, 4.68, 13.614], [-7.289, 4.562, 13.622], [-4.477, 1.663, 13.775], [-13.776, 1.756, 13.796], [-17.208, 1.784, 13.829], [-7.369, 1.603, 13.884], [-1.671, 2.836, 13.877], [-9.999, 2.856, 13.94], [-3.438, 3.04, 15.37], [-15.476, 1.709, 15.402], [-15.488, 4.428, 15.514], [-8.265, 3.035, 15.494], [-17.954, 0.364, 15.576], [-13.054, 0.38, 15.605], [-10.655, 4.392, 15.626], [-1.057, 4.356, 15.646], [-5.821, 1.657, 15.66], [-13.056, 3.024, 15.615], [-17.939, 3.068, 15.612], [-8.263, 0.304, 15.701], [-3.48, 0.333, 15.693], [-5.83, 4.4, 15.692], [-1.011, 1.664, 15.698], [-10.716, 1.628, 15.706], [-2.638, 1.684, 17.773], [-17.076, 1.69, 17.721], [-2.655, 4.393, 17.762], [-14.694, 3.046, 17.74], [-7.458, 4.386, 17.768], [-14.706, 0.327, 17.744], [-12.279, 4.411, 17.749], [-5.042, 0.311, 17.773], [-0.247, 3.033, 17.765], [-9.874, 3.024, 17.78], [-5.058, 3.031, 17.794], [-12.293, 1.694, 17.78], [-17.083, 4.427, 17.752], [-7.481, 1.677, 17.799], [-0.224, 0.297, 17.779], [-9.859, 0.302, 17.778], [-13.087, 0.313, 19.87], [-13.083, 3.054, 19.885], [-10.674, 4.395, 19.884], [-8.259, 0.306, 19.95], [-10.672, 1.675, 19.901], [-8.266, 3.038, 19.9], [-5.854, 4.401, 19.928], [-3.444, 0.314, 19.91], [-5.863, 1.669, 19.91], [-3.448, 3.036, 19.889], [-1.05, 4.402, 19.902], [-17.888, 0.328, 19.868], [-1.039, 1.662, 19.891], [-17.892, 3.04, 19.861], [-15.488, 4.409, 19.872], [-15.494, 1.683, 19.876], [-14.698, 0.321, 22.034], [-14.69, 3.044, 22.017], [-12.281, 4.402, 22.039], [-9.878, 0.313, 22.061], [-12.281, 1.682, 22.038], [-9.877, 3.038, 22.084], [-7.461, 4.398, 22.062], [-5.051, 0.314, 22.062], [-7.469, 1.676, 22.076], [-5.057, 3.036, 22.079], [-2.652, 4.396, 22.063], [-0.238, 0.31, 22.044], [-2.652, 1.676, 22.09], [-0.239, 3.039, 22.021], [-17.107, 4.406, 22.03], [-17.097, 1.676, 22.014], [-13.091, 0.316, 24.181], [-13.09, 3.043, 24.198], [-10.664, 4.397, 24.226], [-8.258, 0.313, 24.241], [-10.664, 1.687, 24.228], [-8.267, 3.039, 24.217], [-5.856, 4.415, 24.24], [-3.447, 0.307, 24.243], [-5.864, 1.666, 24.244], [-3.449, 3.032, 24.212], [-1.037, 4.399, 24.23], [-17.907, 0.324, 24.197], [-1.021, 1.672, 24.193], [-17.903, 3.034, 24.191], [-15.491, 4.403, 24.181], [-15.49, 1.688, 24.196]]}}, {"contact_face": "(10-11)", "contact_strains_percent": [-0.5, -2.2], "area_angstrom2": 105.0, "formula": "Ga74Os114P75", "electron_barrier_eV": 0.94, "hole_barrier_eV": 1.3, "interface_energy_J_per_m2": 1.87, "rough_electron_barriers_at_the_semiconductors_upper_and_lower_faces_from_the_field_in_its_middle_eV": [0.85, 1.02], "k_mesh": [6, 2, 1], "largest_force_eV_per_angstrom": 0.103, "relaxation_settled": true, "thickest_mixed_layer_angstrom": 0.4, "contact_atoms": 114, "contact_atoms_over_3.6_angstrom_from_the_semiconductors": 77, "structure_from_the_learned_potential": {"lattice_angstrom": [[0.0, 5.45, 0.0], [-19.269, 0.0, 0.0], [-8.725, -1.873, 43.63]], "species": ["Os", "Os", "Os", "Os", "Os", "Os", "Os", "Os", "Os", "Os", "Os", "Os", "Os", "Os", "Os", "Os", "Os", "Os", "Os", "Os", "Os", "Os", "Os", "Os", "Os", "Os", "Os", "Os", "Os", "Os", "Os", "Os", "P", "P", "Ga", "P", "Os", "Os", "P", "Ga", "Ga", "Ga", "P", "Ga", "P", "Ga", "Ga", "P", "Ga", "P", "P", "P", "Ga", "P", "P", "P", "P", "P", "Ga", "Ga", "Ga", "Ga", "Ga", "Ga", "Ga", "Ga", "Ga", "Ga", "P", "P", "P", "P", "P", "Ga", "P", "Ga", "P", "Ga", "P", "Ga", "P", "Ga", "P", "Ga", "P", "Ga", "P", "Ga", "P", "Ga", "P", "Ga", "P", "Ga", "P", "Ga", "P", "Ga", "P", "Ga", "P", "Ga", "P", "Ga", "P", "Ga", "P", "Ga", "P", "Ga", "P", "Ga", "P", "Ga", "P", "Ga", "P", "Ga", "P", "Ga", "P", "Ga", "P", "Ga", "P", "Ga", "P", "Ga", "P", "Ga", "P", "Ga", "P", "Ga", "P", "Ga", "P", "Ga", "P", "Ga", "P", "Ga", "P", "P", "P", "P", "P", "P", "Ga", "Ga", "Ga", "Ga", "Ga", "Ga", "Ga", "Ga", "Ga", "Ga", "P", "P", "P", "P", "P", "P", "Ga", "P", "P", "P", "P", "Ga", "Ga", "Ga", "Ga", "Ga", "Ga", "Ga", "P", "Ga", "Ga", "P", "P", "P", "P", "Os", "Os", "Os", "Os", "Os", "Os", "Os", "Os", "Os", "Os", "Os", "Os", "Os", "Os", "Os", "Os", "Os", "Os", "Os", "Os", "Os", "Os", "Os", "Os", "Os", "Os", "Os", "Os", "Os", "Os", "Os", "Os", "Os", "Os", "Os", "Os", "Os", "Os", "Os", "Os", "Os", "Os", "Os", "Os", "Os", "Os", "Os", "Os", "Os", "Os", "Os", "Os", "Os", "Os", "Os", "Os", "Os", "Os", "Os", "Os", "Os", "Os", "Os", "Os", "Os", "Os", "Os", "Os", "Os", "Os", "Os", "Os", "Os", "Os", "Os", "Os", "Os", "Os", "Os", "Os"], "cartesian_positions_angstrom": [[-13.171, 2.99, -17.868], [-13.151, 0.263, -17.864], [-3.528, 0.264, -17.809], [-17.941, 4.359, -17.773], [-3.501, 2.998, -17.773], [-8.328, 1.643, -17.792], [-8.327, 4.368, -17.79], [-17.945, 1.62, -17.751], [-10.55, 3.003, -17.528], [-10.546, 0.267, -17.501], [-5.746, 1.666, -17.434], [-0.9, 2.985, -17.405], [-15.368, 4.365, -17.422], [-0.911, 0.255, -17.399], [-5.752, 4.363, -17.412], [-15.364, 1.613, -17.39], [-12.055, 1.648, -15.84], [-12.082, 4.32, -15.831], [-2.495, 1.647, -15.725], [-2.467, 4.362, -15.688], [-7.294, 0.287, -15.708], [-7.313, 2.998, -15.676], [-16.886, 2.981, -15.64], [-16.878, 0.255, -15.61], [-19.107, 4.326, -15.386], [-4.692, 3.077, -15.397], [-14.253, 2.966, -15.417], [-4.701, 0.287, -15.393], [-14.211, 0.275, -15.378], [-9.586, 4.343, -15.384], [-9.554, 1.606, -15.373], [-19.14, 1.588, -15.265], [-1.406, 2.894, -14.048], [-6.052, 1.717, -14.031], [-15.635, 4.416, -13.794], [-17.361, 1.681, -13.753], [-11.103, 2.964, -13.652], [-11.399, 5.624, -13.66], [-13.304, 1.677, -13.606], [-7.803, 4.522, -13.607], [-0.914, 5.598, -13.381], [-3.406, 5.233, -13.377], [-9.472, 1.261, -13.08], [-5.812, 2.55, -11.706], [-11.668, 4.34, -11.685], [-1.82, 2.823, -11.605], [-17.398, 2.693, -11.544], [-19.21, 4.224, -11.552], [-13.527, 2.8, -11.512], [-15.493, 4.056, -11.523], [-3.887, 3.948, -11.516], [-7.639, 4.03, -11.403], [-9.678, 2.912, -11.353], [-1.903, 1.334, -9.728], [-5.728, 1.33, -9.679], [-13.468, 1.373, -9.642], [-17.367, 1.368, -9.611], [-9.643, 1.396, -9.564], [-15.432, 5.498, -9.644], [-3.822, 5.392, -9.639], [-7.679, 5.516, -9.575], [0.016, 5.428, -9.568], [-11.539, 5.477, -9.568], [-1.925, 2.684, -7.751], [-5.754, 2.733, -7.741], [-13.499, 2.728, -7.697], [-17.336, 2.746, -7.692], [-9.624, 2.739, -7.637], [-15.409, 4.108, -7.727], [-7.696, 4.091, -7.698], [-3.828, 4.078, -7.701], [-11.562, 4.075, -7.69], [-0.011, 4.065, -7.675], [-11.566, 0.009, -5.765], [-13.492, 1.364, -5.783], [-7.684, 0.006, -5.764], [-9.626, 1.348, -5.759], [-3.844, -0.001, -5.773], [-5.768, 1.371, -5.806], [-0.005, 0.0, -5.768], [-1.925, 1.361, -5.796], [-15.417, 0.003, -5.774], [-17.34, 1.361, -5.786], [-9.634, 2.725, -3.854], [-11.561, 4.088, -3.854], [-5.781, 2.725, -3.854], [-7.708, 4.088, -3.854], [-1.927, 2.725, -3.854], [-3.854, 4.088, -3.854], [-17.342, 2.725, -3.854], [0.0, 4.088, -3.854], [-13.488, 2.725, -3.854], [-15.415, 4.088, -3.854], [-7.708, 0.0, -1.927], [-9.634, 1.362, -1.927], [-3.854, 0.0, -1.927], [-5.781, 1.362, -1.927], [-19.269, 0.0, -1.927], [-1.927, 1.362, -1.927], [-15.415, 0.0, -1.927], [-17.342, 1.362, -1.927], [-11.561, 0.0, -1.927], [-13.488, 1.362, -1.927], [-5.781, 2.725, 0.0], [-7.708, 4.088, 0.0], [-1.927, 2.725, 0.0], [-3.854, 4.088, 0.0], [-17.342, 2.725, 0.0], [0.0, 4.088, 0.0], [-13.488, 2.725, 0.0], [-15.415, 4.088, 0.0], [-9.634, 2.725, 0.0], [-11.561, 4.088, 0.0], [-3.854, 0.0, 1.927], [-5.781, 1.362, 1.927], [-19.269, 0.0, 1.927], [-1.927, 1.362, 1.927], [-15.415, 0.0, 1.927], [-17.342, 1.362, 1.927], [-11.561, 0.0, 1.927], [-13.488, 1.362, 1.927], [-7.708, 0.0, 1.927], [-9.634, 1.362, 1.927], [-1.927, 2.725, 3.854], [-3.854, 4.088, 3.854], [-17.342, 2.725, 3.854], [0.0, 4.088, 3.854], [-13.488, 2.725, 3.854], [-15.415, 4.088, 3.854], [-9.634, 2.725, 3.854], [-11.561, 4.088, 3.854], [-5.781, 2.725, 3.854], [-7.708, 4.088, 3.854], [-0.009, -0.008, 5.769], [-1.928, 1.346, 5.793], [-15.422, 0.013, 5.767], [-17.351, 1.361, 5.79], [-11.564, 0.005, 5.767], [-13.492, 1.368, 5.788], [-7.713, 0.004, 5.766], [-9.64, 1.364, 5.792], [-3.849, -0.008, 5.763], [-5.781, 1.348, 5.78], [-3.835, 4.027, 7.656], [-0.034, 4.052, 7.686], [-7.713, 4.079, 7.692], [-11.563, 4.099, 7.705], [-15.429, 4.108, 7.707], [-13.505, 2.756, 7.69], [-17.354, 2.742, 7.699], [-5.786, 2.718, 7.691], [-9.632, 2.732, 7.709], [-1.932, 2.652, 7.748], [-11.559, 5.555, 9.55], [-3.857, 5.344, 9.564], [-0.023, 5.403, 9.586], [-7.686, 5.438, 9.603], [-15.466, 5.512, 9.6], [-5.743, 1.261, 9.568], [-17.409, 1.337, 9.609], [-13.508, 1.406, 9.631], [-9.612, 1.391, 9.67], [-1.954, 1.292, 9.74], [-7.604, 3.958, 11.452], [-13.466, 2.911, 11.428], [-3.973, 3.933, 11.446], [-15.504, 4.051, 11.456], [-19.244, 4.024, 11.484], [-11.548, 4.309, 11.503], [-9.683, 2.871, 11.513], [-5.839, 2.39, 11.59], [-17.32, 2.542, 11.612], [-1.94, 2.748, 11.642], [-3.943, 5.164, 13.382], [-0.099, 5.06, 13.543], [-6.894, 4.086, 13.674], [-13.479, 2.399, 13.691], [-16.048, 4.181, 13.709], [-11.509, 5.123, 13.732], [-16.609, 1.366, 13.786], [-9.828, 2.431, 13.823], [-6.476, 1.315, 13.881], [-1.885, 2.452, 14.012], [-8.054, 2.479, 15.293], [-17.658, 5.252, 15.317], [-3.262, 1.092, 15.316], [-12.887, 1.051, 15.394], [-17.753, 2.568, 15.364], [-12.894, 3.825, 15.406], [-3.266, 3.831, 15.395], [-8.126, 5.252, 15.436], [-15.113, 2.452, 15.449], [-5.484, 5.205, 15.558], [-0.651, 1.132, 15.596], [-10.307, 1.102, 15.658], [-10.289, 3.837, 15.663], [-5.455, 2.479, 15.669], [-0.672, 3.858, 15.673], [-15.068, 5.201, 15.777], [-7.012, 3.858, 17.374], [-2.199, 5.229, 17.368], [-16.651, 3.83, 17.375], [-16.638, 1.168, 17.381], [-11.826, 2.473, 17.417], [-7.015, 1.115, 17.392], [-2.201, 2.47, 17.399], [-11.816, 5.191, 17.451], [-4.438, 1.123, 17.732], [-18.862, 5.221, 17.733], [-9.235, 2.477, 17.768], [-14.063, 3.829, 17.776], [-18.893, 2.479, 17.757], [-14.047, 1.138, 17.792], [-4.425, 3.865, 17.778], [-9.244, 5.197, 17.805], [-5.911, 5.216, 19.52], [-5.914, 2.484, 19.522], [-1.094, 3.85, 19.5], [-15.548, 5.216, 19.52], [-1.094, 1.118, 19.511], [-15.539, 2.491, 19.528], [-10.72, 3.833, 19.552], [-10.719, 1.117, 19.549], [-3.321, 5.212, 19.854], [-3.32, 2.481, 19.848], [-17.768, 3.851, 19.843], [-12.952, 5.204, 19.872], [-17.764, 1.129, 19.854], [-12.944, 2.48, 19.894], [-8.128, 3.841, 19.877], [-8.13, 1.122, 19.879], [-4.817, 3.845, 21.607], [-4.815, 1.12, 21.61], [0.007, 2.488, 21.593], [-14.439, 3.85, 21.626], [0.008, 5.209, 21.596], [-14.442, 1.122, 21.623], [-9.62, 2.479, 21.641], [-9.621, 5.205, 21.639], [-2.226, 3.845, 21.944], [-2.224, 1.12, 21.952], [-16.669, 2.491, 21.961], [-11.848, 3.846, 21.996], [-16.668, 5.211, 21.962], [-11.85, 1.117, 21.993], [-7.036, 2.479, 21.991], [-7.037, 5.206, 21.989], [-3.727, 2.484, 23.698], [-3.722, 5.203, 23.7], [-18.163, 1.125, 23.685], [-13.349, 2.486, 23.734], [-18.16, 3.85, 23.699], [-13.348, 5.217, 23.736], [-8.523, 1.113, 23.756], [-8.527, 3.842, 23.75], [-1.122, 2.482, 24.026], [-1.122, 5.208, 24.03], [-15.577, 1.13, 24.063], [-10.751, 2.475, 24.093], [-15.573, 3.857, 24.073], [-10.747, 5.205, 24.091], [-5.935, 1.115, 24.089], [-5.94, 3.846, 24.08]]}, "structure_relaxed_in_r2scan": {"lattice_angstrom": [[0.0, 5.45, 0.0], [-19.269, 0.0, 0.0], [-8.684, -1.879, 43.611]], "species": ["Os", "Os", "Os", "Os", "Os", "Os", "Os", "Os", "Os", "Os", "Os", "Os", "Os", "Os", "Os", "Os", "Os", "Os", "Os", "Os", "Os", "Os", "Os", "Os", "Os", "Os", "Os", "Os", "Os", "Os", "Os", "Os", "P", "P", "Ga", "P", "Os", "Os", "P", "Ga", "Ga", "Ga", "P", "Ga", "P", "Ga", "Ga", "P", "Ga", "P", "P", "P", "Ga", "P", "P", "P", "P", "P", "Ga", "Ga", "Ga", "Ga", "Ga", "Ga", "Ga", "Ga", "Ga", "Ga", "P", "P", "P", "P", "P", "Ga", "P", "Ga", "P", "Ga", "P", "Ga", "P", "Ga", "P", "Ga", "P", "Ga", "P", "Ga", "P", "Ga", "P", "Ga", "P", "Ga", "P", "Ga", "P", "Ga", "P", "Ga", "P", "Ga", "P", "Ga", "P", "Ga", "P", "Ga", "P", "Ga", "P", "Ga", "P", "Ga", "P", "Ga", "P", "Ga", "P", "Ga", "P", "Ga", "P", "Ga", "P", "Ga", "P", "Ga", "P", "Ga", "P", "Ga", "P", "Ga", "P", "Ga", "P", "Ga", "P", "Ga", "P", "Ga", "P", "P", "P", "P", "P", "P", "Ga", "Ga", "Ga", "Ga", "Ga", "Ga", "Ga", "Ga", "Ga", "Ga", "P", "P", "P", "P", "P", "P", "Ga", "P", "P", "P", "P", "Ga", "Ga", "Ga", "Ga", "Ga", "Ga", "Ga", "P", "Ga", "Ga", "P", "P", "P", "P", "Os", "Os", "Os", "Os", "Os", "Os", "Os", "Os", "Os", "Os", "Os", "Os", "Os", "Os", "Os", "Os", "Os", "Os", "Os", "Os", "Os", "Os", "Os", "Os", "Os", "Os", "Os", "Os", "Os", "Os", "Os", "Os", "Os", "Os", "Os", "Os", "Os", "Os", "Os", "Os", "Os", "Os", "Os", "Os", "Os", "Os", "Os", "Os", "Os", "Os", "Os", "Os", "Os", "Os", "Os", "Os", "Os", "Os", "Os", "Os", "Os", "Os", "Os", "Os", "Os", "Os", "Os", "Os", "Os", "Os", "Os", "Os", "Os", "Os", "Os", "Os", "Os", "Os", "Os", "Os"], "cartesian_positions_angstrom": [[-13.131, 3.039, -17.892], [-13.124, 0.295, -17.895], [-3.491, 0.3, -17.83], [-17.909, 4.387, -17.799], [-3.468, 3.021, -17.796], [-8.31, 1.68, -17.8], [-8.304, 4.407, -17.81], [-17.894, 1.651, -17.779], [-10.518, 3.043, -17.529], [-10.518, 0.303, -17.503], [-5.724, 1.705, -17.439], [-0.865, 3.027, -17.41], [-15.343, 4.4, -17.4], [-0.882, 0.275, -17.395], [-5.725, 4.388, -17.413], [-15.327, 1.659, -17.346], [-12.008, 1.678, -15.878], [-12.012, 4.371, -15.841], [-2.436, 1.666, -15.738], [-2.413, 4.386, -15.681], [-7.244, 0.335, -15.716], [-7.26, 3.04, -15.68], [-16.84, 3.019, -15.633], [-16.843, 0.293, -15.607], [-19.057, 4.349, -15.417], [-4.623, 3.093, -15.426], [-14.165, 3.012, -15.389], [-4.64, 0.325, -15.41], [-14.139, 0.303, -15.371], [-9.526, 4.379, -15.408], [-9.521, 1.66, -15.386], [-19.099, 1.618, -15.258], [-1.384, 2.932, -14.08], [-6.028, 1.744, -14.053], [-15.601, 4.466, -13.794], [-17.311, 1.714, -13.768], [-11.175, 2.984, -13.704], [-11.485, 5.674, -13.673], [-13.368, 1.716, -13.535], [-7.78, 4.546, -13.628], [-0.796, 5.614, -13.346], [-3.314, 5.354, -13.391], [-9.519, 1.262, -13.119], [-5.805, 2.562, -11.712], [-11.754, 4.317, -11.746], [-1.855, 2.755, -11.645], [-17.417, 2.713, -11.537], [-19.256, 4.2, -11.528], [-13.624, 2.8, -11.452], [-15.544, 4.099, -11.513], [-3.884, 3.973, -11.589], [-7.653, 4.022, -11.429], [-9.711, 2.916, -11.424], [-1.93, 1.339, -9.705], [-5.738, 1.326, -9.688], [-13.486, 1.354, -9.614], [-17.391, 1.383, -9.601], [-9.67, 1.398, -9.61], [-15.462, 5.51, -9.629], [-3.836, 5.372, -9.679], [-7.7, 5.523, -9.615], [-0.011, 5.445, -9.572], [-11.55, 5.442, -9.626], [-1.944, 2.687, -7.747], [-5.774, 2.727, -7.76], [-13.503, 2.722, -7.692], [-17.353, 2.753, -7.692], [-9.641, 2.727, -7.672], [-15.42, 4.103, -7.719], [-7.714, 4.093, -7.724], [-3.848, 4.078, -7.713], [-11.572, 4.078, -7.704], [-0.028, 4.072, -7.676], [-11.567, 0.004, -5.781], [-13.495, 1.362, -5.771], [-7.696, -0.006, -5.786], [-9.631, 1.353, -5.767], [-3.86, -0.006, -5.788], [-5.782, 1.371, -5.806], [-0.015, 0.002, -5.773], [-1.939, 1.36, -5.787], [-15.422, 0.001, -5.781], [-17.349, 1.361, -5.781], [-9.634, 2.725, -3.854], [-11.561, 4.088, -3.854], [-5.781, 2.725, -3.854], [-7.708, 4.088, -3.854], [-1.927, 2.725, -3.854], [-3.854, 4.088, -3.854], [-17.342, 2.725, -3.854], [0.0, 4.088, -3.854], [-13.488, 2.725, -3.854], [-15.415, 4.088, -3.854], [-7.708, 0.0, -1.927], [-9.634, 1.362, -1.927], [-3.854, 0.0, -1.927], [-5.781, 1.362, -1.927], [-19.269, 0.0, -1.927], [-1.927, 1.362, -1.927], [-15.415, 0.0, -1.927], [-17.342, 1.362, -1.927], [-11.561, 0.0, -1.927], [-13.488, 1.362, -1.927], [-5.781, 2.725, 0.0], [-7.708, 4.088, 0.0], [-1.927, 2.725, 0.0], [-3.854, 4.088, 0.0], [-17.342, 2.725, 0.0], [0.0, 4.088, 0.0], [-13.488, 2.725, 0.0], [-15.415, 4.088, 0.0], [-9.634, 2.725, 0.0], [-11.561, 4.088, 0.0], [-3.854, 0.0, 1.927], [-5.781, 1.362, 1.927], [-19.269, 0.0, 1.927], [-1.927, 1.362, 1.927], [-15.415, 0.0, 1.927], [-17.342, 1.362, 1.927], [-11.561, 0.0, 1.927], [-13.488, 1.362, 1.927], [-7.708, 0.0, 1.927], [-9.634, 1.362, 1.927], [-1.927, 2.725, 3.854], [-3.854, 4.088, 3.854], [-17.342, 2.725, 3.854], [0.0, 4.088, 3.854], [-13.488, 2.725, 3.854], [-15.415, 4.088, 3.854], [-9.634, 2.725, 3.854], [-11.561, 4.088, 3.854], [-5.781, 2.725, 3.854], [-7.708, 4.088, 3.854], [-0.011, -0.011, 5.778], [-1.932, 1.344, 5.786], [-15.424, 0.009, 5.777], [-17.353, 1.364, 5.79], [-11.565, 0.0, 5.779], [-13.493, 1.369, 5.786], [-7.713, -0.004, 5.782], [-9.639, 1.363, 5.792], [-3.854, -0.014, 5.775], [-5.785, 1.35, 5.782], [-3.842, 4.028, 7.667], [-0.037, 4.057, 7.69], [-7.716, 4.078, 7.711], [-11.565, 4.098, 7.715], [-15.431, 4.115, 7.718], [-13.509, 2.755, 7.7], [-17.357, 2.746, 7.71], [-5.789, 2.71, 7.713], [-9.633, 2.726, 7.724], [-1.936, 2.651, 7.75], [-11.567, 5.552, 9.574], [-3.853, 5.34, 9.591], [-0.026, 5.408, 9.601], [-7.683, 5.427, 9.643], [-15.476, 5.517, 9.626], [-5.745, 1.256, 9.584], [-17.414, 1.348, 9.615], [-13.514, 1.409, 9.636], [-9.615, 1.384, 9.678], [-1.954, 1.299, 9.729], [-7.617, 3.942, 11.485], [-13.475, 2.93, 11.422], [-3.962, 3.949, 11.478], [-15.511, 4.06, 11.47], [-19.245, 4.052, 11.508], [-11.563, 4.32, 11.53], [-9.703, 2.878, 11.512], [-5.819, 2.398, 11.609], [-17.336, 2.566, 11.617], [-1.935, 2.755, 11.639], [-3.928, 5.207, 13.394], [-0.124, 5.142, 13.541], [-6.909, 4.116, 13.691], [-13.513, 2.415, 13.696], [-16.031, 4.248, 13.715], [-11.519, 5.166, 13.762], [-16.649, 1.39, 13.76], [-9.84, 2.446, 13.844], [-6.52, 1.344, 13.899], [-1.904, 2.496, 14.016], [-8.076, 2.512, 15.303], [-17.668, 5.285, 15.328], [-3.297, 1.136, 15.33], [-12.924, 1.09, 15.406], [-17.773, 2.594, 15.38], [-12.926, 3.83, 15.407], [-3.297, 3.865, 15.402], [-8.154, 5.29, 15.454], [-15.155, 2.49, 15.404], [-5.52, 5.25, 15.516], [-0.68, 1.161, 15.566], [-10.325, 1.128, 15.669], [-10.31, 3.858, 15.659], [-5.49, 2.53, 15.658], [-0.689, 3.889, 15.651], [-15.09, 5.238, 15.777], [-6.998, 3.907, 17.361], [-2.183, 5.263, 17.338], [-16.64, 3.843, 17.368], [-16.629, 1.213, 17.375], [-11.828, 2.503, 17.369], [-7.002, 1.131, 17.388], [-2.189, 2.505, 17.378], [-11.812, 5.21, 17.434], [-4.445, 1.171, 17.753], [-18.861, 5.26, 17.742], [-9.254, 2.511, 17.797], [-14.067, 3.864, 17.784], [-18.889, 2.516, 17.763], [-14.054, 1.154, 17.818], [-4.43, 3.892, 17.797], [-9.249, 5.231, 17.814], [-5.896, 5.251, 19.51], [-5.897, 2.52, 19.515], [-1.077, 3.885, 19.483], [-15.53, 5.241, 19.518], [-1.082, 1.15, 19.498], [-15.526, 2.524, 19.52], [-10.703, 3.868, 19.545], [-10.702, 1.138, 19.54], [-3.3, 5.246, 19.828], [-3.296, 2.516, 19.831], [-17.748, 3.886, 19.827], [-12.924, 5.229, 19.858], [-17.745, 1.152, 19.841], [-12.923, 2.511, 19.87], [-8.101, 3.867, 19.869], [-8.105, 1.159, 19.875], [-4.78, 3.881, 21.592], [-4.78, 1.155, 21.588], [0.042, 2.52, 21.568], [-14.404, 3.88, 21.607], [0.046, 5.24, 21.578], [-14.407, 1.15, 21.6], [-9.586, 2.509, 21.631], [-9.587, 5.232, 21.617], [-2.182, 3.88, 21.931], [-2.182, 1.151, 21.938], [-16.628, 2.519, 21.949], [-11.807, 3.869, 21.992], [-16.622, 5.243, 21.952], [-11.807, 1.147, 21.988], [-6.992, 2.514, 21.984], [-6.994, 5.24, 21.977], [-3.68, 2.515, 23.677], [-3.669, 5.238, 23.69], [-18.108, 1.155, 23.669], [-13.299, 2.516, 23.729], [-18.107, 3.88, 23.681], [-13.298, 5.241, 23.72], [-8.468, 1.14, 23.737], [-8.472, 3.876, 23.738], [-1.066, 2.516, 23.994], [-1.06, 5.244, 24.01], [-15.513, 1.16, 24.046], [-10.694, 2.503, 24.079], [-15.515, 3.887, 24.059], [-10.692, 5.236, 24.069], [-5.877, 1.149, 24.071], [-5.877, 3.874, 24.069]]}}], "notes_on_the_results": {"notes": ["the search could add or remove atoms at the chemical potentials given, as if from a reservoir, and the interface energy includes what that gained; had the two crystals been their only source, with pure elements left over, the same cells would give 1.62 J/m², or less if those elements reacted in turn"]}, "run_times": ["structure search with the learned potential PET-MAD, 8 runs (196 to 279 atoms): 566 to 1,571 s each on 16 vCPUs (AMD EPYC, Intel Xeon).", "r²SCAN relaxation in our DFT code (196 atoms): 287 s on 16 vCPUs (Intel Xeon).", "r²SCAN single point in our DFT code (196 atoms): 189 s on 60 vCPUs (AMD EPYC).", "r²SCAN relaxation in our DFT code, 2 runs (251 to 263 atoms): 597 to 835 s each on 60 vCPUs (AMD EPYC).", "r²SCAN single point in our DFT code, 2 runs (251 to 263 atoms): 309 to 314 s each on 60 vCPUs (AMD EPYC, Intel Xeon)."]}